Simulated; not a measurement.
{"formula": "CoNiIr2", "space_group": "C2/m", "property": "orbital make-up of the electronic states", "method": {"name": "r²SCAN, with Löwdin's projections of the states", "program": "our DFT code", "known_error": "In our tests on 61 crystals, our DFT code and VASP agreed within 0.05 eV on a centre and 1 point on a share nine times in ten, but another choice of orbitals often changes a share by 10 to 60% of itself, and typically moves a centre by 0.1 eV, or by 0.3 for an early metal's d and 0.7 for a metal's p."}, "notes": ["Our DFT code projects the states on free atoms' orbitals, made orthogonal by Löwdin's method, and our own script averages over energy, so counts and shares are approximate.", "A shell's centre is the mean energy of the middle 80% of its filled states, over all its element's atoms, and its marks are the means around their 10% and 90% points. Its count includes its share of the bonds, so a formally empty shell has one too.", "Energies are from the Fermi level, and states are counted down to −12 eV. A shell may have gaps between its marks, so its centre is a mean and needn't be a level. Weight in a distant band can pull a mark far out, and the centre too.", "Densities of states are of both spins, and are converged to about 5%, except beside narrow peaks and in dips. Those at the Fermi level are averaged over about 0.1 eV, so beside a steep edge they take in its tail.", "The rest of the states lies in shells that aren't named, such as most elements' outer s, or in no orbital, as between the atoms. Most metals' empty p shells aren't projected on, so their neighbours' counts and shares take in part of that weight.", "These states are calculated without spin–orbit coupling, which would split Ir 5d.", "The remaining notes are on the crystal's structure and ground state.", "r²SCAN puts the magnetic metals Cr, Fe and Co too low in energy beside many of their compounds, so one that has been made can seem unstable, most of all where that element is among its competing phases.", "r²SCAN can give a metal moments that are too large, or that the real one lacks, and can choose the wrong order."], "values": {"filled_shells": {"Co 3d": {"electrons_per_atom": 7.6, "centre_eV": -2.81, "lower_mark_eV": -5.1, "upper_mark_eV": -0.6}, "Ni 3d": {"electrons_per_atom": 8.7, "centre_eV": -2.19, "lower_mark_eV": -4.4, "upper_mark_eV": -0.7}, "Ir 5d": {"electrons_per_atom": 8.0, "centre_eV": -3.68, "lower_mark_eV": -6.4, "upper_mark_eV": -0.7}}, "states_at_the_fermi_level_per_eV_per_atom": 0.98, "mean_states_per_eV_per_atom_in_ranges_from_the_fermi_level": {"−1.5 to 0 eV": 1.36, "−0.3 to 0 eV": 1.11, "0 to 0.3 eV": 0.93, "0 to 1.5 eV": 0.91}, "shares_at_the_fermi_level_percent": {"Ir 5d": 45, "Co 3d": 29, "Ni 3d": 20, "the rest": 6}, "states_at_the_fermi_level_per_eV_per_atom_of_its_element": {"Co 3d": 1.13, "Ni 3d": 0.79, "Ir 5d": 0.89}}, "structure": {"cell": {"a": 8.524, "b": 2.648, "c": 4.611, "beta": 100.16}, "sites": [["Co", "2a", 0, 0, 0], ["Ni", "2d", 0, 0.5, 0.5], ["Ir", "4i", 0.2513, 0, 0.7493]], "relaxed_in": "r²SCAN", "starting_structure": "a calculated one from the Alexandria database"}, "ground_state": {"method": "r²SCAN", "program": "our DFT code", "energy_above_hull_meV_per_atom": 38, "magnetic_order": "ferromagnetic"}, "notes_on_the_results": {"notes": ["Within 1.5 eV of the Fermi level the density of states, per eV and atom and averaged over about 0.1 eV, is highest (1.83) at −1.35 eV. Within 1.5 eV of the Fermi level it is lowest (0.50) at the upper end of that range."]}, "run_times": {"this_property": ["Our DFT code, r²SCAN single point with density of states (4 atoms, 1,568 k-points, 10,140-point k-mesh for the density of states, spin-polarised): 49 s on 16 vCPUs (AMD EPYC)."]}}